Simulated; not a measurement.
{"formula": "VFe2Pd6", "space_group": "C2/m", "property": "orbital make-up of the electronic states", "method": {"name": "r²SCAN, with Löwdin's projections of the states", "program": "our DFT code", "known_error": "In our tests on 61 crystals, our DFT code and VASP agreed within 0.05 eV on a centre and 1 point on a share nine times in ten, but another choice of orbitals often changes a share by 10 to 60% of itself, and typically moves a centre by 0.1 eV, or by 0.3 for an early metal's d and 0.7 for a metal's p."}, "notes": ["Our DFT code projects the states on free atoms' orbitals, made orthogonal by Löwdin's method, and our own script averages over energy, so counts and shares are approximate.", "A shell's centre is the mean energy of the middle 80% of its filled states, over all its element's atoms, and its marks are the means around their 10% and 90% points. Its count includes its share of the bonds, so a formally empty shell has one too.", "Energies are from the Fermi level, and states are counted down to −12 eV, or −17 for V 3d. A shell may have gaps between its marks, so its centre is a mean and needn't be a level. Weight in a distant band can pull a mark far out, and the centre too.", "Densities of states are of both spins, and are converged to about 5%, except beside narrow peaks and in dips. Those at the Fermi level are averaged over about 0.1 eV, so beside a steep edge they take in its tail.", "The rest of the states lies in shells that aren't named, such as most elements' outer s, or in no orbital, as between the atoms. Most metals' empty p shells aren't projected on, so their neighbours' counts and shares take in part of that weight.", "The remaining notes are on the crystal's structure and ground state.", "r²SCAN puts the magnetic metals Cr, Fe and Co too low in energy beside many of their compounds, so one that has been made can seem unstable, most of all where that element is among its competing phases.", "r²SCAN can give a metal moments that are too large, or that the real one lacks, and can choose the wrong order."], "values": {"filled_shells": {"V 3d": {"electrons_per_atom": 3.7, "centre_eV": -2.03, "lower_mark_eV": -4.8, "upper_mark_eV": -0.3}, "Fe 3d": {"electrons_per_atom": 6.4, "centre_eV": -3.66, "lower_mark_eV": -5.3, "upper_mark_eV": -0.9}, "Pd 4d": {"electrons_per_atom": 9.3, "centre_eV": -3.2, "lower_mark_eV": -5.2, "upper_mark_eV": -1.2}}, "states_at_the_fermi_level_per_eV_per_atom": 0.74, "mean_states_per_eV_per_atom_in_ranges_from_the_fermi_level": {"−1.5 to 0 eV": 0.97, "−0.3 to 0 eV": 0.72, "0 to 0.3 eV": 0.71, "0 to 1.5 eV": 0.92}, "shares_at_the_fermi_level_percent": {"Pd 4d": 34, "Fe 3d": 28, "V 3d": 19, "the rest": 18}, "states_at_the_fermi_level_per_eV_per_atom_of_its_element": {"V 3d": 1.27, "Fe 3d": 0.95, "Pd 4d": 0.38}}, "structure": {"cell": {"a": 8.563, "b": 3.895, "c": 8.111, "beta": 107.74}, "sites": [["V", "2a", 0, 0, 0], ["Fe", "4i", 0.3289, 0, 0.7716], ["Pd", "4i", -0.0001, 0, 0.678], ["Pd", "4i", 0.3325, 0, 0.4423], ["Pd", "4i", 0.3374, 0, 0.1027]], "relaxed_in": "r²SCAN", "starting_structure": "a calculated one from the Alexandria database"}, "ground_state": {"method": "r²SCAN", "program": "our DFT code", "energy_above_hull_meV_per_atom": 41, "magnetic_order": "ferrimagnetic"}, "notes_on_the_results": {"notes": ["Within 1.5 eV of the Fermi level the density of states, per eV and atom and averaged over about 0.1 eV, is highest (1.49) at the lower end of that range. Within 1.5 eV of the Fermi level it is lowest (0.61) at +0.35 eV.", "The remaining notes are on the crystal's structure and ground state.", "The crystal lies 41 meV per atom above another structure of this formula, one from Alexandria in space group Fmmm."]}, "run_times": {"this_property": ["Our DFT code, r²SCAN single point with density of states (9 atoms, 500 k-points, 3,249-point k-mesh for the density of states, spin-polarised): 1.9 min on 16 vCPUs (AMD EPYC)."]}}